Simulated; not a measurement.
{"formula": "RbCeNiS3", "space_group": "Cmcm", "property": "orbital make-up of the electronic states", "method": {"name": "r²SCAN+rVV10, with Löwdin's projections of the states", "program": "our DFT code", "known_error": "In our tests on 61 crystals, our DFT code and VASP agreed within 0.05 eV on a centre and 1 point on a share nine times in ten, but another choice of orbitals often changes a share by 10 to 60% of itself, and typically moves a centre by 0.1 eV, or by 0.3 for an early metal's d and 0.7 for a metal's p."}, "notes": ["Our DFT code projects the states on free atoms' orbitals, made orthogonal by Löwdin's method, and our own script averages over energy, so counts and shares are approximate.", "A shell's centre is the mean energy of the middle 80% of its filled states, over all its element's atoms, and its marks are the means around their 10% and 90% points. Its count includes its share of the bonds, so a formally empty shell has one too.", "Energies are from the valence-band top, and states are counted down to −12 eV, or −17 for Rb 4p, Ce 5d and S 3p. A shell may have gaps between its marks, so its centre is a mean and needn't be a level. Weight in a distant band can pull a mark far out, and the centre too.", "The shares of the highest filled and the lowest empty state are means over any states that are degenerate with them. Those within 0.3 eV can differ, since a flatter band nearby can outweigh that state.", "The rest of the states lies in shells that aren't named, such as most elements' outer s, or in no orbital, as between the atoms. Most metals' empty p shells aren't projected on, so their neighbours' counts and shares take in part of that weight.", "The d shell of Ce is wide enough to take in part of the neighbours' states, so its weight in the filled states can be too high.", "These states are calculated without spin–orbit coupling, which would split Ce 4f and Rb 4p.", "The remaining notes are on the crystal's structure and ground state.", "r²SCAN leaves the 4f electron of trivalent Ce at the Fermi level, which can make an insulator a metal. A partly filled 4f shell has several states in r²SCAN, and a calculation can end in one that is up to 0.1 eV per atom above the lowest.", "r²SCAN's large moments can open a gap in a chalcogenide or pnictide of Fe, Co or Ni that is really a metal, as FeSe is, though a real gap may also be over twice as wide.", "r²SCAN+rVV10 can choose the wrong magnetic order, or give one to a crystal that really has none."], "caution": "The crystal's structure or ground state is in some doubt; see the notes after the results.", "structure": {"cell": {"a": 4.025, "b": 13.964, "c": 10.541}, "sites": [["Rb", "4c", 0, 0.2612, 0.25], ["Ce", "4a", 0, 0, 0], ["Ni", "4c", 0, 0.536, 0.25], ["S", "4c", 0, 0.9528, 0.25], ["S", "8f", 0, 0.3774, 0.5673]], "relaxed_in": "r²SCAN+rVV10", "starting_structure": "a calculated one from the Alexandria database"}, "values": {"filled_shells": {"Rb 4p": {"electrons_per_atom": 6.0, "centre_eV": -10.88, "lower_mark_eV": -11.2, "upper_mark_eV": -10.8}, "Ce 5d": {"electrons_per_atom": 2.2, "centre_eV": null, "lower_mark_eV": null, "upper_mark_eV": -1.0}, "Ce 4f": {"electrons_per_atom": 1.1, "centre_eV": -1.06, "lower_mark_eV": -2.9, "upper_mark_eV": -0.1}, "Ni 3d": {"electrons_per_atom": 8.6, "centre_eV": -1.7, "lower_mark_eV": -3.8, "upper_mark_eV": -0.2}, "S 3p": {"electrons_per_atom": 4.7, "centre_eV": -2.91, "lower_mark_eV": -4.4, "upper_mark_eV": -1.1}}, "shares_within_0.3_eV_of_the_valence_band_top_percent": {"Ni 3d": 61, "S 3p": 18, "Ce 4f": 14, "Ce 5d": 5, "the rest": 3}, "shares_within_0.3_eV_of_the_conduction_band_bottom_percent": {"Ce 4f": 90, "Ni 3d": 6, "S 3p": 2, "Ce 5d": 1, "the rest": 1}, "shares_of_the_highest_filled_state_percent": {"Ni 3d": 48, "Ce 4f": 29, "S 3p": 21, "the rest": 2}, "shares_of_the_lowest_empty_state_percent": {"Ce 4f": 65, "Ni 3d": 25, "S 3p": 5, "the rest": 4}}, "ground_state": {"method": "r²SCAN+rVV10", "program": "our DFT code", "energy_above_hull_meV_per_atom": 28, "magnetic_order": "antiferromagnetic", "kind_of_order_is_decided_in_this_method": false}, "notes_on_the_results": {"notes": ["Part of Ce 5d lies far down, among the s bands, which pull its lower mark down to −12.6 eV, and can pull its centre too, which comes out at −4.19 eV, so neither is given as a value.", "The highest energy at which Rb 4p holds most of the states is −10.68 eV, and the next band begins 5.05 eV above that.", "The remaining notes are on the crystal's structure and ground state.", "The magnetic order is undecided, since the lowest states are too close to rank with confidence.", "The gap depends on the order: in r²SCAN+rVV10 and on the same k-points, another state, with a net moment of 1.0 μB per formula unit, has a gap that is 0.28 eV narrower.", "Its Ce comes out tetravalent, with no moment, which is doubtful in a compound without N, O, F or Cl: in our tests Ce was trivalent in all 30 such compounds that had a gap and a measured structure, though most of their formulas ask for that. So the real crystal, if it exists, may have moments on Ce, and then a narrower gap or none, whatever the method's usual error."]}, "run_times": {"this_property": ["Our DFT code, r²SCAN+rVV10 single point with density of states (24 atoms, 60 k-points, 336-point k-mesh for the density of states, spin-polarised): 2.7 min on 16 vCPUs (AMD EPYC)."]}}